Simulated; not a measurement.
{"formula": "RbTl2UI6", "space_group": "R3", "property": "electric field gradients and quadrupole couplings", "method": {"name": "r²SCAN+U (U = 1 eV on uranium)", "program": "dft", "known_error": "In our tests on 74 crystals, none a known magnet or with a U, 83 quadrupole couplings lay typically 10% from the measured ones, but small ones can be far off, and in four salts with nearly degenerate d orbitals Fe's Mössbauer splittings were mostly 1.6 to 3 times too large."}, "notes": ["The gradients are for atoms at rest. Vzz is the tensor's principal value of largest size. A coupling is the size of eQVzz/h, for the isotope's tabulated quadrupole moment Q (Stone, IAEA, INDC(NDS)-0833, 2021). A site's number counts its element's sites in the structure's order.", "Spin–orbit coupling is left out, which can move the gradients at and beside Tl, U and I. In our tests it moved some heavy elements' by next to nothing, and Bi's in Bi₂Se₃ by over half.", "We haven't compared a gradient at Tl1 and Tl2 with measurement, so the known error doesn't cover it.", "The gradients are those of the magnetic state, whose order, uneven filling of the orbitals or slight distortion can give a site a gradient or an asymmetry that the structure's symmetry forbids. Where it makes a site's atoms differ, the largest is given. An NQR line leaves out the hyperfine field of that order, which would split it.", "The remaining notes are on the crystal's structure and ground state.", "The ground state's moments on uranium are the spins alone, without the orbital moments that spin–orbit coupling brings. The real moments on uranium, and their order, may be quite different, or they may vanish.", "In our tests on UO₂, CeO₂ and CeF₃, the gap in r²SCAN+U was about 1 to 3 eV too narrow (against the measured gaps in Chen and Kaltsoyannis, J. Phys. Chem. C 126, 11426, 2022; Lukens et al., Chemical Science, 2023; and Itoh et al., Journal of Luminescence, 2009).", "With spin–orbit coupling a gap in r²SCAN+U is usually too narrow, so it needn't be nearer the real one than the gap without.", "r²SCAN+U can choose the wrong magnetic order, or give one to a crystal that really has none."], "caution": "Some of these results are doubtful; see the notes after them.", "values": {"sites": {"Rb": {"Vzz_1e21_V_per_m2": 1.02, "asymmetry": 0.0, "isotope": "87Rb", "quadrupole_coupling_size_MHz": 3.28, "highest_NQR_line_MHz": 1.64}, "Tl1": {"Vzz_1e21_V_per_m2": 2.35, "asymmetry": 0.0}, "Tl2": {"Vzz_1e21_V_per_m2": 0.19, "asymmetry": 0.0}, "U": {"Vzz_1e21_V_per_m2": null}, "I1": {"Vzz_1e21_V_per_m2": -10.9, "asymmetry": 0.93, "Vzz_axis": "at 88° to its shortest bond (to U)", "isotope": "127I", "quadrupole_coupling_size_MHz": 181, "highest_NQR_line_MHz": 48.4}, "I2": {"Vzz_1e21_V_per_m2": -10.7, "asymmetry": 0.38, "Vzz_axis": "at 87° to its shortest bond (to U)", "isotope": "127I", "quadrupole_coupling_size_MHz": 177, "highest_NQR_line_MHz": 51.7}}}, "structure": {"cell": {"a": 8.762, "c": 22.82}, "sites": [["Rb", "3a", 0, 0, 0], ["Tl", "3a", 0, 0, 0.1956], ["Tl", "3a", 0, 0, 0.7095], ["U", "3a", 0, 0, 0.5118], ["I", "9b", 0.0478, 0.3497, 0.1036], ["I", "9b", 0.0586, 0.6812, 0.2655]], "relaxed_in": "r²SCAN+U (U = 1 eV on uranium)", "starting_structure": "a calculated one from the Alexandria database"}, "ground_state": {"method": "r²SCAN+U", "program": "dft", "energy_above_hull_meV_per_atom": 32, "magnetic_order": "ferromagnetic", "kind_of_order_is_decided_in_this_method": false}, "notes_on_the_results": {"notes": ["In 10²¹ V/m², Vzz comes out as −0.94 (asymmetry 0.00) at U. That isn't given as a value, since the f shell may be partly filled, and this calculation can't be relied on for which of its orbitals are filled.", "By Löwdin's projections, I1's p orbital along the axis of Vzz holds 1.86 electrons, and the two across it 1.75 each on average; I2's p orbital along the axis of Vzz holds 1.86 electrons, and the two across it 1.75 each on average. These counts move charge from anions to cations, so they compare only between sites with like neighbours, and to about 0.03 electron. In our tests an imbalance of under 0.2 electron followed the gradient poorly.", "Where the asymmetry is near 1, Vzz's sign and axis say little.", "The remaining notes are on the crystal's structure and ground state.", "The magnetic order is undecided, since the lowest states are too close to rank with confidence. The spins lie 8.8 Å or more apart and hardly couple, so they would be paramagnetic at all but the lowest temperatures.", "The gap depends on the order: in r²SCAN+U and on the same k-points, another state, with opposed spins and no net moment, has a gap that is 0.08 eV wider.", "The electrons with a U may settle in several states, and this is the lowest that a search found in this cell."]}, "run_times": {"this_property": ["r²SCAN+U single point with electric field gradients (10 atoms, 128 k-points, spin-polarised): 64 s on 16 vCPUs (Intel Xeon).", "r²SCAN+U single point (10 atoms, 128 k-points, spin-polarised): 99 s on 16 vCPUs (Intel Xeon).", "Together these used 43 vCPU-minutes."]}}